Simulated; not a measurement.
{"formula": "LiSbSeS", "space_group": "Cc", "property": "relaxed structure and formation energy", "method": {"name": "r²SCAN", "program": "dft", "known_error": "On compounds other than oxides and halides in our tests, it missed measured formation enthalpies by 0.06 eV per atom and volumes by 1.6% on average. Its competing phases and elements may have used any of our builds. Put on one zero, their energies agreed within 0.13 meV per atom in nine of ten, but about one magnetic run in fifty ended in another state."}, "notes": ["A learned potential took the relaxation's first steps, and DFT finished it. No distortion of lower symmetry was looked for, except any that an order of spins or orbitals brings, so the crystal may be unstable against one.", "The values with spin–orbit coupling rest on a further run, with no atom moved. All the others leave it out.", "The hull is built from a list of measured and predicted phases of these elements, in the same method. Most of those were relaxed by a learned potential and then loosely by DFT, which in a few left the potential's cell as it was.", "The formation energy is relative to bcc Li, rhombohedral Sb, trigonal Se and orthorhombic S₈.", "Our list of phases has no other structure of this formula, so none was compared.", "Its two gaps alone don't show whether spin–orbit coupling has inverted the bands.", "With spin–orbit coupling a gap in r²SCAN is usually too narrow, unless the bands are inverted, so it needn't be nearer the real one than the gap without."], "caution": "Some of these results are doubtful; see the notes after them.", "values": {"formation_energy_eV_per_atom": -0.729, "energy_above_hull_meV_per_atom": 33, "cohesive_energy_eV_per_atom": 3.13, "band_gap_eV": 0.26, "gap_is_direct": false, "least_direct_gap_eV": 0.28, "density_g_per_cm3": 4.26, "volume_Å3_per_atom": 23.36, "magnetic_order": "none", "formation_energy_with_spin_orbit_eV_per_atom": -0.725, "band_gap_with_spin_orbit_eV": 0.12, "least_direct_gap_with_spin_orbit_eV": 0.12, "dimensions_of_bonding": 3, "is_polar": true, "nearest_neighbours_Å": {"Sb–S": 2.37, "Li–S": 2.64, "Sb–Se": 2.7}, "neighbours": {"Li": "4 S at 2.64 to 3.11 Å and 2 Se at 2.78 and 2.99 Å [LiS₄Se₂ octahedron, uneven bonds, angles 80 to 96°]", "Sb": "1 S at 2.37 Å and 4 Se at 2.70 to 3.10 Å [SbSSe₄ square pyramid]", "Se": "4 Sb at 2.70 to 3.10 Å and 2 Li at 2.78 and 2.99 Å", "S": "1 Sb at 2.37 Å and 4 Li at 2.64 to 3.11 Å"}, "shortest_distances_of_other_pairs_Å": {"Li–Sb": 3.71, "Li–Li": 3.96}, "lowest_mixture_of_other_formulas": [{"formula": "Li3SbS3", "space_group": "Pna2_1", "share_of_atoms": 0.583, "formation_energy_eV_per_atom": -1.103, "structure_is_from": "the Materials Project"}, {"formula": "Sb2Se3", "space_group": "Pnma", "share_of_atoms": 0.417, "formation_energy_eV_per_atom": -0.287, "structure_is_from": "the Materials Project"}], "energy_above_that_mixture_meV_per_atom": 33}, "structure": {"cell": {"a": 12.612, "b": 5.676, "c": 5.738, "beta": 114.49}, "sites": [["Li", "4a", 0, 0.2402, 0], ["Sb", "4a", 0.2214, 0.2491, 0.7303], ["Se", "4a", 0.2584, 0.2502, 0.2993], ["S", "4a", 0.0151, 0.2473, 0.555]], "relaxed_in": "r²SCAN", "before_relaxation": {"source": "a calculated one, made by putting other elements into a structure from the Materials Project or the Crystallography Open Database and relaxing it with the learned potential PET-OMat", "space_group": "Cc", "cell": {"a": 12.674, "b": 5.703, "c": 5.741, "beta": 114.17}, "sites": [["Li", "4a", 0, 0.2384, 0], ["Sb", "4a", 0.2214, 0.2496, 0.7382], ["Se", "4a", 0.2596, 0.2512, 0.2986], ["S", "4a", 0.0147, 0.2475, 0.5603]]}}, "notes_on_the_results": {"notes": ["With a gap as narrow as this crystal's, r²SCAN can put the wrong valley lowest, as it does in Ge.", "Through its 2 Se and 4 S, Li shares edges with 4 Li and 4 Sb, and corners with 6 Li (Li–S/Se–Li 168 to 173°) and 4 Sb. Through its 4 Se and 1 S, Sb shares edges with 4 Li and 4 Sb, and corners with 4 Li and 4 Sb (Sb–Se–Sb 161 to 163°).", "No moments survive from a start with parallel spins.", "The band gap is indirect, from a point near k = (0.68, 0.5, −0.5) to a point near k = (0.43, 0.48, −0.45). At their nearest, the two edges' k-points lie 0.11 Å⁻¹ apart. The least direct gap lies at a point near k = (0.46, 0.48, −0.46). Here k is in the reciprocal axes of the conventional cell.", "In r²SCAN, a gap as narrow as this crystal's is often half the real one, or less."]}, "run_times": {"relaxation_and_ground_state": ["The learned potential PET-MAD, first guess at the structure, which DFT may not use (8 atoms): 13 s on 4 vCPUs (Intel Xeon).", "r²SCAN single point, 2 runs (8 atoms): 10 s (60 k-points) and 28 s (48 k-points, spin-polarised) on 4 vCPUs (Intel Xeon).", "r²SCAN relaxation, 2 runs (8 atoms): 15 s (96 k-points, 10 steps) and 32 s (240 k-points, 11 steps) on 16 vCPUs (Intel Xeon).", "r²SCAN single point with band energies (8 atoms, 128 k-points, bands at 173 k-points): 11 s on 16 vCPUs (Intel Xeon).", "r²SCAN single point with band energies, 5 runs (8 atoms, 128 k-points): from 18 s (bands at 15 k-points) to 28 s (bands at 59 k-points) on 4 vCPUs (Intel Xeon), summing to 1.9 min.", "r²SCAN+SOC single point with band energies, 2 runs (8 atoms, 60 k-points): 14 s (bands at 14 k-points) and 60 s (with a search for the band edges over many further k-points) on 16 vCPUs (Intel Xeon).", "Together these used 46 vCPU-minutes."]}}